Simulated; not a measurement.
{"formula": "NiSbAs", "space_group": "Pmn2_1", "property": "electric field gradients and quadrupole couplings", "method": {"name": "r²SCAN", "program": "our DFT code", "known_error": "In our tests on 74 crystals, 83 quadrupole couplings of various elements lay typically 10% from the measured ones, and within 25% four times in five, though small ones can be far off."}, "notes": ["The gradients are for atoms at rest. Vzz is the tensor's principal value of largest size. A coupling is the size of eQVzz/h, for the isotope's tabulated quadrupole moment Q (Stone, IAEA, INDC(NDS)-0833, 2021).", "Spin–orbit coupling is left out, which can move the gradients at and beside Sb. In our tests it moved some heavy elements' by next to nothing, and Bi's in Bi₂Se₃ by over half.", "The gradient at Ni is less sure than the known error says. In our repeats of gradients over 0.3 × 10²¹ V/m² that passed our other checks, our DFT code's and VASP's sizes differed by over a quarter at 17 of 48 sites of Ni and 12 of 44 of Ir, against 4% of all others."], "caution": "Some of these results are doubtful; see the notes after them.", "values": {"sites": {"Ni": {"Vzz_1e21_V_per_m2": 0.48, "asymmetry": 0.4, "isotope": "61Ni", "quadrupole_coupling_size_MHz": 1.89, "highest_NQR_line_MHz": 0.972}, "Sb": {"Vzz_1e21_V_per_m2": 10.0, "asymmetry": 0.48, "isotope": "121Sb", "quadrupole_coupling_size_MHz": 131, "highest_NQR_line_MHz": 37.8}, "As": {"Vzz_1e21_V_per_m2": 8.39, "asymmetry": 0.04, "Vzz_axis": "at 86° to its shortest bond (to Ni)", "isotope": "75As", "quadrupole_coupling_size_MHz": 63.1, "highest_NQR_line_MHz": 31.6}}}, "structure": {"cell": {"a": 3.729, "b": 4.943, "c": 6.056}, "sites": [["Ni", "2a", 0, 0.2251, 0], ["Sb", "2a", 0, 0.4609, 0.3696], ["As", "2a", 0, 0.0344, 0.6411]], "relaxed_in": "r²SCAN", "starting_structure": "a calculated one, made by putting other elements into a structure from the Materials Project or the Crystallography Open Database and relaxing it with the learned potential PET-OMat"}, "ground_state": {"method": "r²SCAN", "program": "our DFT code", "energy_above_hull_meV_per_atom": 11, "magnetic_order": "none"}, "notes_on_the_results": {"notes": ["Among the atoms of As, Vzz lies along 2 different directions.", "By Löwdin's projections, As's p orbital along the axis of Vzz holds 1.09 electrons, and the two across it 1.25 each on average. These counts move charge from anions to cations, so they compare only between sites with like neighbours, and to about 0.03 electron. In our tests an imbalance of under 0.2 electron followed the gradient poorly.", "At Ni and Sb, a coarser mesh of k-points may change the gradient by up to a quarter, or by 0.04 × 10²¹ V/m² where it is small."]}, "run_times": {"this_property": ["Our DFT code, r²SCAN single point with electric field gradients (6 atoms, 3,456 k-points): 37 s on 16 vCPUs (AMD EPYC).", "Our DFT code, r²SCAN single point with electric field gradients (6 atoms, 1,664 k-points): 65 s on 4 vCPUs (AMD EPYC).", "Our DFT code, r²SCAN single point (6 atoms, 756 k-points): 43 s on 4 vCPUs (AMD EPYC).", "Together these used 17 vCPU-minutes."]}}